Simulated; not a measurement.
{"material": "amorphous SiO₂/largely crystalline HfO₂ with an oxide layer of 75% Ho and 25% Gd", "family": "dipole layers between amorphous silica and largely crystalline hafnia", "design": {"dopant": "Ho", "codopant": "Gd", "share": 25}, "added_cations_1e14_per_cm2": {"Gd": 1.81, "Ho": 5.44}, "method": "Learned potentials made this structure. NEP89 quenched the two films, and PET-MAD relaxed them, and then, with every mass set to 25 u, melted the middle of the stack at 5000 K, held it at 3200 K for 4.5 ps, cooled it to 1400 K in 9 ps and then to 100 K, and relaxed it. r²SCAN in VASP at 420 eV (PAW, Γ point, dipole correction) then relaxed it for up to 12 steps, towards 0.12 eV/Å. Atoms tagged 0 stayed where the potentials put them, and those tagged 2 moved as one body. A threshold shift is the vacuum step of a blank, which is the same stack with a layer of HfO₂, less this stack's. The learned potential is poor for open 4f shells, so it melted Y in place of Gd, and only the DFT relaxation tells the two apart. There Gd is trivalent, with its 4f electrons held in the core, so their levels are left out of the gap. The learned potential is poor for open 4f shells, so it melted Y in place of Ho, and only the DFT relaxation tells the two apart. There Ho is trivalent, with its 4f electrons held in the core, so their levels are left out of the gap. Our DFT code has no PAW file of Eu, Gd or Yb with 4f in the core, so VASP calculated these cells. The undoped ones are our DFT code's.", "check_against_measurements": "This method missed its check: for six elements, differences between mean shifts were 0.32 V off, where 0.25 was allowed and predicting no change gives 0.44. That supports a large change's direction, and not its size. The other quantities are unchecked. Measured with Gd alone, in other stacks: about −0.35 V from a cap of unknown dose, though +0.11 V without the gate's silicon overlayer (Caraveo-Frescas et al., Applied Physics Letters, 2012). No measured shift was compared for Ho.", "limits": "There is no silicon channel, gate metal or fixed charge, and the layer was put at the interface by hand. The potentials have no explicit long-range electrostatics. PET-MAD's energies favour large dipoles more than r²SCAN's do, so it probably exaggerates differences between layers. The slab's free faces can set its gap. The melt's height is fixed by an assumed volume for each oxide, which the added thickness mostly repeats.", "note": "This is one small glass. Its step scatters from glass to glass by 0.6 to 1.2 V, depending on the layer, so only the mean of many is a prediction. A state's shares are of its weight inside VASP's PAW spheres, and another division would give other shares.", "caution": "Some of these results are doubtful; see the notes after them.", "zero_of_the_shifts": "The blank only adds HfO₂ to HfO₂, which should shift nothing, yet its vacuum step lies 0.26 ± 0.05 V from that of the stack with no layer, for an unknown cause. So the zero of these shifts is unsure by about that much, and those from the blank were mostly more negative than the measured ones. This layer's mean shift is negative from the blank and positive from the stack with no layer, so the calculation doesn't show which way it moves a threshold.", "threshold_shift_of_all_cells_V": {"mean": -0.245, "standard_error": 0.076, "cells": 127, "mean_from_the_stack_with_no_layer": 0.015}, "r2SCAN": {"vacuum_step_hafnia_less_silica_eV": -1.471, "slab_gap_eV": 4.454, "highest_filled_state_shares": {"Si": 0.0, "O": 0.94, "Hf": 0.01, "Ho": 0.02, "Gd": 0.02}, "lowest_empty_state_shares": {"Si": 0.0, "O": 0.15, "Hf": 0.84, "Ho": 0.0, "Gd": 0.0}, "threshold_shift_V": -0.056, "largest_force_left_eV_per_angstrom": 0.288, "dopants": {"Gd": {"effective_coordination_number": 5.4, "oxygen_bond_angstrom": 2.283, "share_of_its_oxygens_on_Si": 0.18, "share_of_its_oxygens_on_Hf": 0.73}, "Ho": {"effective_coordination_number": 5.32, "oxygen_bond_angstrom": 2.245, "share_of_its_oxygens_on_Si": 0.48, "share_of_its_oxygens_on_Hf": 0.56}}, "Si_O_Si_bridges": 40, "oxygens_on_one_Si": 15, "O_O_bonds": 0}, "structure_from_the_learned_potentials": {"cell_angstrom": [10.5, 10.5, 29.0], "elements": "Si Si O O Si O Si O Si Si O O O O O O Si O O Si O O Si O O O O O Si O O O O Si O O Si Si O O Si O Si Si O O Si Si O O O O O O Si O O O O O O O Si O O Si O Si Si O O Si O O O Hf Hf O Hf Hf O Hf Hf O O O O O O Hf O O O O O O O O O Hf Hf O O O Hf Hf O O O Hf O O O O Hf O Hf O O Hf Hf O Hf Hf Hf Hf O O O O O Hf O Hf O O O O O Hf O O O Hf Ho Ho O Ho O Gd O O O O O Gd O O Ho O O Ho Ho O", "tags": "10101111000111100010000110110000000110011110001110101001110001100001000111221222111212212211122122212112111212222121112212112121112222112121112211111111111111111111", "positions_angstrom": [[0.46, 5.239, 10.645], [3.743, 7.962, 6.136], [0.956, 5.27, 16.026], [6.683, 7.696, 8.031], [8.542, 5.914, 13.853], [1.372, 8.002, 9.376], [6.303, 10.121, 12.193], [2.661, 5.614, 9.227], [7.82, 4.75, 7.189], [2.595, 2.684, 7.465], [5.491, 1.182, 6.302], [0.274, 1.512, 10.848], [5.871, 3.032, 12.263], [4.884, 0.034, 12.974], [6.008, 10.1, 10.567], [7.615, 5.301, 8.707], [2.109, 6.927, 8.445], [10.08, 1.79, 8.302], [6.233, 6.795, 10.441], [6.416, 6.373, 8.915], [4.412, 10.348, 8.264], [3.906, 3.559, 7.784], [4.159, 0.345, 6.728], [7.449, 0.586, 12.801], [6.688, 8.555, 12.461], [9.396, 4.462, 7.025], [1.149, 2.03, 16.296], [3.41, 2.302, 12.571], [6.806, 7.455, 6.419], [1.114, 6.364, 7.313], [6.284, 1.548, 8.799], [2.072, 2.208, 8.901], [2.573, 7.153, 5.284], [4.028, 4.717, 8.905], [5.128, 5.672, 8.252], [0.278, 3.894, 9.841], [10.23, 7.992, 9.537], [6.64, 1.864, 7.233], [7.368, 5.939, 6.163], [7.41, 6.653, 14.865], [1.524, 0.74, 15.346], [1.171, 5.38, 12.017], [7.386, 7.978, 15.831], [9.496, 8.738, 6.491], [3.752, 9.564, 5.836], [1.523, 3.654, 6.792], [3.382, 0.708, 13.003], [0.551, 2.288, 9.51], [4.298, 4.085, 10.39], [0.493, 5.216, 5.096], [7.895, 6.169, 12.377], [6.892, 3.44, 6.956], [1.476, 9.853, 16.268], [9.544, 8.254, 8.052], [1.056, 6.641, 5.721], [10.069, 6.381, 9.979], [9.819, 8.964, 10.708], [4.339, 1.513, 10.435], [3.296, 7.754, 7.7], [2.926, 1.389, 6.575], [8.011, 1.134, 6.836], [8.32, 9.157, 15.365], [4.528, 2.808, 11.424], [10.473, 7.84, 5.539], [5.292, 7.533, 5.803], [9.605, 1.288, 6.808], [10.063, 10.273, 6.426], [5.235, 0.558, 9.512], [0.107, 3.94, 6.088], [7.954, 8.522, 5.949], [10.096, 2.412, 5.699], [6.538, 6.998, 12.009], [3.015, 9.246, 20.052], [8.28, 5.897, 19.67], [1.734, 3.972, 22.087], [8.454, 0.471, 23.469], [4.908, 6.61, 14.766], [4.452, 7.477, 21.894], [3.207, 0.473, 23.479], [5.868, 2.223, 22.368], [5.554, 7.492, 18.486], [1.548, 9.321, 18.579], [1.581, 2.176, 18.497], [9.705, 3.975, 21.883], [0.331, 9.263, 20.264], [9.704, 0.474, 21.887], [4.503, 2.226, 23.845], [5.581, 9.324, 20.276], [4.453, 0.477, 21.891], [0.621, 5.723, 22.369], [2.993, 3.715, 17.838], [8.077, 0.187, 18.042], [5.514, 2.149, 20.198], [9.702, 7.474, 21.884], [1.733, 7.475, 22.089], [2.994, 2.26, 19.973], [9.751, 2.226, 23.843], [7.311, 9.224, 23.893], [7.311, 5.719, 23.898], [6.754, 9.175, 18.62], [5.868, 9.223, 22.371], [3.05, 0.718, 14.71], [5.677, 2.59, 15.75], [2.061, 2.223, 23.904], [9.583, 7.466, 19.821], [9.336, 0.526, 19.803], [8.329, 2.292, 19.631], [2.062, 9.224, 23.903], [0.261, 7.688, 18.214], [3.206, 7.473, 23.481], [6.983, 0.473, 22.077], [4.453, 3.981, 21.893], [1.733, 0.473, 22.091], [3.124, 5.723, 19.658], [0.62, 2.223, 22.372], [5.41, 0.119, 18.02], [6.68, 5.701, 18.352], [5.637, 5.591, 20.192], [9.752, 9.219, 23.843], [8.457, 7.47, 23.47], [9.392, 4.04, 19.695], [7.31, 2.221, 23.892], [4.242, 0.522, 19.758], [4.077, 7.494, 19.799], [0.62, 9.222, 22.372], [4.412, 3.954, 16.36], [6.983, 3.973, 22.078], [0.265, 0.592, 14.334], [0.184, 0.481, 18.298], [2.822, 0.482, 18.169], [6.98, 7.471, 22.085], [3.206, 3.973, 23.48], [9.752, 5.72, 23.84], [8.456, 3.97, 23.468], [0.296, 5.732, 20.177], [8.295, 9.085, 19.938], [4.503, 5.724, 23.855], [0.32, 2.189, 20.217], [2.06, 5.724, 23.9], [4.237, 3.91, 19.786], [9.977, 6.558, 14.045], [5.556, 3.896, 18.228], [4.505, 9.226, 23.849], [5.866, 5.721, 22.376], [6.986, 2.155, 17.728], [0.108, 10.407, 12.124], [5.308, 6.409, 12.869], [9.489, 0.116, 16.268], [8.454, 1.993, 15.943], [1.537, 5.809, 18.079], [5.765, 8.364, 15.745], [7.72, 7.574, 17.404], [8.18, 4.251, 17.757], [3.642, 4.986, 14.818], [5.537, 5.621, 16.478], [1.591, 6.122, 14.175], [2.934, 7.918, 17.885], [0.271, 3.835, 18.238], [3.766, 9.324, 16.271], [8.498, 4.322, 14.281], [2.231, 10.315, 12.379], [9.791, 3.797, 16.155], [7.07, 2.465, 13.94], [3.238, 7.676, 14.868]]}, "structure_after_r2SCAN": {"cell_angstrom": [10.5, 10.5, 29.0], "elements": "Si Si O O Si O Si O Si Si O O O O O O Si O O Si O O Si O O O O O Si O O O O Si O O Si Si O O Si O Si Si O O Si Si O O O O O O Si O O O O O O O Si O O Si O Si Si O O Si O O O Hf Hf O Hf Hf O Hf Hf O O O O O O Hf O O O O O O O O O Hf Hf O O O Hf Hf O O O Hf O O O O Hf O Hf O O Hf Hf O Hf Hf Hf Hf O O O O O Hf O Hf O O O O O Hf O O O Hf Ho Ho O Ho O Gd O O O O O Gd O O Ho O O Ho Ho O", "tags": "10101111000111100010000110110000000110011110001110101001110001100001000111221222111212212211122122212112111212222121112212112121112222112121112211111111111111111111", "positions_angstrom": [[0.332, 5.196, 10.552], [3.743, 7.962, 6.136], [0.647, 4.96, 15.756], [6.683, 7.696, 8.031], [8.328, 5.733, 13.711], [1.34, 7.962, 9.399], [6.193, 10.015, 12.164], [2.666, 5.616, 9.209], [7.82, 4.75, 7.189], [2.595, 2.684, 7.465], [5.491, 1.182, 6.302], [0.25, 1.643, 10.867], [5.746, 3.003, 12.222], [4.774, -0.026, 12.927], [5.961, 10.039, 10.536], [7.615, 5.301, 8.707], [2.109, 6.927, 8.445], [10.08, 1.79, 8.302], [6.105, 6.832, 10.391], [6.416, 6.373, 8.915], [4.412, 10.348, 8.264], [3.906, 3.559, 7.784], [4.159, 0.345, 6.728], [7.356, 0.477, 12.728], [6.513, 8.449, 12.475], [9.396, 4.462, 7.025], [0.798, 1.777, 16.076], [3.283, 2.221, 12.511], [6.806, 7.455, 6.419], [1.114, 6.364, 7.313], [6.284, 1.548, 8.799], [2.072, 2.208, 8.901], [2.573, 7.153, 5.284], [4.028, 4.717, 8.905], [5.128, 5.672, 8.252], [0.204, 3.926, 9.638], [10.194, 7.974, 9.519], [6.64, 1.864, 7.233], [7.368, 5.939, 6.163], [7.132, 6.383, 14.713], [1.247, 0.504, 15.14], [1.027, 5.205, 11.938], [7.15, 7.705, 15.673], [9.496, 8.738, 6.491], [3.752, 9.564, 5.836], [1.523, 3.654, 6.792], [3.261, 0.616, 12.9], [0.547, 2.316, 9.476], [4.217, 4.049, 10.381], [0.493, 5.216, 5.096], [7.694, 6.03, 12.246], [6.892, 3.44, 6.956], [1.168, 9.591, 15.996], [9.544, 8.254, 8.052], [1.056, 6.641, 5.721], [9.973, 6.39, 9.968], [9.745, 8.961, 10.655], [4.294, 1.464, 10.407], [3.296, 7.754, 7.7], [2.926, 1.389, 6.575], [8.011, 1.134, 6.836], [8.108, 8.841, 15.169], [4.415, 2.763, 11.388], [10.473, 7.84, 5.539], [5.292, 7.533, 5.803], [9.605, 1.288, 6.808], [10.063, 10.273, 6.426], [5.234, 0.542, 9.499], [0.107, 3.94, 6.088], [7.954, 8.522, 5.949], [10.096, 2.412, 5.699], [6.359, 6.915, 11.962], [2.579, 8.97, 19.755], [7.886, 5.583, 19.417], [1.275, 3.667, 21.741], [7.994, 0.166, 23.123], [4.653, 6.421, 14.617], [3.993, 7.172, 21.547], [2.748, 0.168, 23.132], [5.409, 1.918, 22.022], [5.21, 7.173, 18.232], [1.145, 9.033, 18.277], [1.196, 1.894, 18.229], [9.245, 3.67, 21.536], [-0.108, 8.969, 19.93], [9.244, 0.169, 21.54], [4.044, 1.921, 23.499], [5.146, 9.037, 19.939], [3.994, 0.172, 21.544], [0.161, 5.418, 22.022], [2.658, 3.414, 17.55], [7.673, -0.096, 17.732], [5.098, 1.835, 19.862], [9.243, 7.169, 21.537], [1.274, 7.17, 21.742], [2.589, 1.978, 19.686], [9.292, 1.921, 23.496], [6.852, 8.919, 23.546], [6.851, 5.414, 23.551], [6.345, 8.89, 18.306], [5.409, 8.918, 22.024], [2.802, 0.553, 14.578], [5.395, 2.372, 15.49], [1.601, 1.918, 23.558], [9.138, 7.186, 19.468], [8.918, 0.22, 19.474], [7.938, 1.994, 19.318], [1.602, 8.919, 23.557], [-0.12, 7.421, 17.902], [2.746, 7.168, 23.134], [6.523, 0.168, 21.731], [3.994, 3.676, 21.547], [1.274, 0.168, 21.744], [2.778, 5.443, 19.355], [0.161, 1.918, 22.026], [4.97, -0.217, 17.693], [6.31, 5.392, 18.11], [5.248, 5.251, 19.891], [9.293, 8.914, 23.497], [7.998, 7.164, 23.123], [8.99, 3.749, 19.386], [6.85, 1.916, 23.545], [3.826, 0.236, 19.444], [3.674, 7.238, 19.47], [0.16, 8.917, 22.025], [4.108, 3.703, 16.1], [6.524, 3.668, 21.732], [0.005, 0.397, 14.104], [-0.209, 0.186, 17.987], [2.424, 0.207, 17.888], [6.52, 7.166, 21.739], [2.746, 3.668, 23.133], [9.292, 5.415, 23.494], [7.997, 3.665, 23.121], [-0.126, 5.461, 19.847], [7.864, 8.804, 19.638], [4.043, 5.419, 23.508], [-0.097, 1.871, 19.9], [1.6, 5.419, 23.553], [3.841, 3.612, 19.46], [9.716, 6.461, 13.917], [5.204, 3.592, 17.942], [4.045, 8.921, 23.503], [5.406, 5.416, 22.03], [6.661, 1.905, 17.435], [0.051, 10.414, 11.946], [5.092, 6.296, 12.737], [9.168, -0.109, 15.985], [8.163, 1.755, 15.724], [1.17, 5.534, 17.813], [5.54, 8.142, 15.656], [7.455, 7.282, 17.25], [7.837, 3.954, 17.495], [3.375, 4.83, 14.629], [5.264, 5.343, 16.255], [1.355, 5.99, 14.016], [2.584, 7.661, 17.616], [-0.085, 3.544, 17.975], [3.491, 9.152, 16.099], [8.315, 4.131, 14.094], [2.148, 10.225, 12.201], [9.522, 3.522, 15.919], [6.897, 2.298, 13.813], [3.03, 7.538, 14.696]]}, "notes_on_the_results": {"known_limit": "Where our DFT code holds a lanthanide's 4f shell in the core, it uses pslibrary's PAW files with an added f projector. That projector was set by agreement with VASP, so a repeat in VASP isn't wholly independent. "}, "run_times": ["melt and quench of 2 cells with the learned potential PET-MAD, 64 runs (164 atoms): 2,476 to 5,236 s each on 4 vCPUs (AMD EPYC, Intel Xeon).", "r²SCAN relaxation in VASP, 128 runs (164 atoms): 1,748 to 6,874 s each on 16 vCPUs (AMD EPYC, Intel Xeon).", "HSE06 single point in VASP, 4 runs (164 atoms): 1,313 to 2,103 s each on 16 vCPUs (AMD EPYC, Intel Xeon)."]}